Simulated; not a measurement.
{"material": "amorphous As₃₁Si₁₁Se₃₁S₂₇", "nominal_atomic_percent": {"As": 31.0, "S": 27.0, "Se": 31.0, "Si": 11.0}, "how_its_cells_were_made": "A learned potential (a NEP) cooled 6 melts of about 100 atoms (starting temperature 1200 K) at 0.7 K/ps, under 0.3 GPa, and another, PET-MAD, annealed them. VASP, in r²SCAN+rVV10 without spin, then relaxed each glass's atoms and volume at 0 K. The melts were cooled under a load, which was chosen to bring six trial glasses near their measured densities. So fast a quench leaves more disorder than a real glass has, and the composition may really crystallise or unmix.", "cell": "Number 3 of 6. One cell's values scatter about the glass's.", "atoms_in_the_cell": {"As": 30, "S": 26, "Se": 30, "Si": 11}, "structure": {"method": "A learned potential's quench, last relaxed in r²SCAN+rVV10 by our DFT code.", "cubic_cell_side_angstrom": 14.073, "positions_angstrom": {"As": [[6.49, 9.83, 9.92], [9.68, 12.6, 1.47], [2.82, 3.87, 9.86], [11.79, 3.59, 5.86], [1.27, 10.25, 6.95], [7.95, 8.87, 13.14], [10.25, 5.5, 8.75], [6.47, 1.79, 5.59], [7.17, 5.14, 4.23], [1.1, 2.95, 3.69], [10.5, 1.65, 8.63], [9.46, 5.43, 3.18], [8.04, 13.89, 7.98], [7.2, 5.25, 12.37], [14.05, 13.55, 2.85], [7.81, 2.8, 1.43], [5.4, 6.83, 9.74], [7.65, 13.16, 10.32], [11.8, 6.88, 11.77], [7.96, 11.68, 6.85], [4.7, 0.03, 3.48], [10.07, 1.11, 11.08], [3.28, 8.81, 6.74], [12.5, 0.6, 0.14], [5.2, 3.45, 10.42], [1.42, 9.96, 9.43], [3.07, 10.73, 13.7], [2.81, 12.08, 9.38], [12.5, 4.65, 8.02], [7.05, 10.12, 1.1]], "S": [[2.06, 6.96, 7.39], [0.51, 6.3, 3.26], [6.27, 4.12, 2.41], [5.51, 6.39, 7.49], [12.3, 8.64, 7.43], [9.85, 12.92, 10.77], [2.91, 11.94, 1.57], [6.38, 7.28, 3.85], [8.67, 9.77, 2.62], [13.24, 2.68, 2.55], [12.51, 12.27, 7.19], [3.7, 5.17, 4.81], [7.45, 7.75, 9.68], [1.63, 0.49, 13.6], [10.57, 5.16, 10.99], [1.51, 4.4, 0.46], [10.8, 8.66, 10.73], [4.33, 1.81, 4.8], [4.42, 8.91, 10.06], [13.41, 10.71, 9.96], [10.75, 10.7, 5.01], [12.11, 5.53, 0.91], [3.82, 6.58, 1.71], [12.72, 13.5, 12.26], [1.07, 11.09, 12.71], [3.16, 3.62, 7.59]], "Se": [[11.91, 8.54, 2.93], [3.12, 8.85, 4.3], [1.47, 0.61, 4.34], [1.09, 13.65, 10.02], [7.54, 12.39, 0.38], [0.13, 3.78, 5.74], [0.18, 11.42, 4.0], [10.95, 5.73, 5.08], [5.99, 10.63, 7.71], [7.67, 1.3, 11.3], [7.12, 0.24, 3.84], [8.84, 4.17, 13.74], [0.69, 7.95, 0.32], [3.59, 1.7, 10.47], [11.89, 14.02, 3.94], [9.4, 10.36, 8.28], [5.8, 0.34, 7.41], [5.21, 3.98, 12.78], [9.63, 3.04, 2.98], [4.44, 12.47, 12.7], [12.65, 2.76, 13.14], [8.96, 3.55, 8.42], [9.73, 7.59, 0.06], [6.28, 7.18, 13.54], [4.45, 1.2, 1.35], [13.75, 7.02, 10.25], [12.58, 2.68, 9.32], [11.06, 11.08, 0.15], [2.49, 12.34, 7.0], [10.09, 0.55, 0.2]], "Si": [[10.38, 9.31, 1.39], [13.24, 7.11, 1.8], [0.76, 13.16, 12.22], [1.73, 6.28, 1.51], [12.35, 12.12, 5.06], [11.29, 10.5, 7.06], [3.6, 5.58, 6.92], [12.57, 8.82, 9.56], [3.37, 13.6, 0.31], [4.28, 6.97, 3.8], [13.52, 3.91, 0.82]]}}, "density": {"method": "The volume that VASP's r²SCAN+rVV10 gave after the learned potential's quench.", "known_error": "It was about 4% under the measured density in 32 chalcogenide glasses and films.", "g_per_cm3": 3.43}, "thermal_conductivity": {"method": "Calculated by the harmonic theory of Allen and Feldman, in r²SCAN+rVV10 without spin, by our plane-wave PAW DFT code. That relaxed the cell's atoms again at its volume, to 0.003 eV/Å, and found its force constants by perturbation theory, at 300 eV and Γ. They were interpolated to 4×4×4 wavevectors, with the long-ranged forces of the Born charges. A mode's diffusivity sums its couplings to the others by the heat flux, and we gave that sum's delta function a Gaussian's standard deviation of 0.57 meV, which is four spacings of the lower half of the modes. The modes have Bose–Einstein statistics, and the structure is frozen at every temperature. Anharmonicity, the long free paths of sound waves, any electrons' heat and a film's interfaces are left out.", "known_error": "It usually reads low, and it failed its check on changes. For about 35 chalcogenide glasses and films at room temperature, it gave a median of about 0.75 of the measured value, and 0.6 to 1.15 for eight in ten. Most bulk selenides read about 0.7, as did Ge₂Sb₂Te₅, the best-measured film, while one laboratory's films and two Te-rich glasses mostly read high. It followed the changes among bulk Ge–Ga–Se glasses, but among like tellurides it did worse than assuming none. Other temperatures are unchecked, and many such glasses soften or crystallise below 600 K.", "at_300_k_w_per_m_k": 0.129, "along_x_y_and_z_at_300_k_w_per_m_k": [0.133, 0.132, 0.121], "by_temperature_w_per_m_k": {"100 K": 0.113, "150 K": 0.121, "200 K": 0.125, "250 K": 0.127, "300 K": 0.129, "400 K": 0.13, "500 K": 0.131, "600 K": 0.132}}, "dielectric_response": {"method": "Perturbation theory in r²SCAN+rVV10 by our DFT code, on one shifted k-point, with the ions' part from the harmonic modes at Γ. One soft mode can dominate that part in a cell.", "known_error": "These weren't checked against measurements, and defect levels in a quenched cell's gap can inflate them. In 99 chalcogenide cells the electronic constant was a median 6% above that of a method in VASP, and the static one 9%.", "electronic_dielectric_constant": 5.8, "static_dielectric_constant": 7.4, "mean_born_charges_e": {"As": 1.26, "S": -1.36, "Se": -1.01, "Si": 2.55}}, "run_times": ["r²SCAN+rVV10 relaxation, perturbation theory with a field and Allen–Feldman sums in our DFT code (97 atoms): 615 s on 16 vCPUs (AMD EPYC)."]}